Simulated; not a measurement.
{"formula": "NiFe5(PO4)6", "space_group": "P1", "property": "band gap and magnetic moments under pressure", "method": {"name": "r²SCAN+U (U = 2.4 eV on Ni and 2.5 eV on Fe), from cells of slightly less and more volume with the shape and atoms relaxed, at 0 K", "program": "dft", "known_error": "In our tests of r²SCAN on nine mostly stiff crystals without moments, the gap's dE/d ln V was on average 1.0 eV from the measured one and its dE/dP 7 meV per GPa, though a soft crystal's error per GPa can be many times that, and those tests say nothing of a magnet's slopes."}, "notes": ["The remaining notes are on the crystal's structure and ground state.", "A non-collinear magnetic order, of which none was calculated, may be lower.", "In our tests on oxides, the gap in r²SCAN with a U missed measured ones by 0.5 eV on average, and was about as often too wide as too narrow.", "r²SCAN+U can choose the wrong magnetic order, or give one to a crystal that really has none.", "With a U, an order of the d orbitals can distort a crystal far more than it really does."], "caution": "Some of these results are doubtful; see the notes after them.", "structure": {"cell": {"a": 8.306, "b": 8.315, "c": 8.346, "alpha": 61.71, "beta": 62.09, "gamma": 62.06}, "sites": [["Ni", "1a", 0, 0, 0], ["Fe", "1a", 0.2096, 0.2013, 0.217], ["Fe", "1a", 0.3586, 0.3512, 0.3573], ["Fe", "1a", 0.5028, 0.4999, 0.505], ["Fe", "1a", 0.7107, 0.7057, 0.7131], ["Fe", "1a", 0.8544, 0.8556, 0.8615], ["P", "1a", 0.1051, 0.3991, 0.8108], ["P", "1a", 0.3051, 0.897, 0.6111], ["P", "1a", 0.4038, 0.8062, 0.1086], ["P", "1a", 0.606, 0.3046, 0.9103], ["P", "1a", 0.8078, 0.1017, 0.4058], ["P", "1a", 0.906, 0.6037, 0.3116], ["O", "1a", 0.0271, 0.2478, 0.8428], ["O", "1a", 0.1021, 0.9155, 0.763], ["O", "1a", 0.1074, 0.4466, 0.2993], ["O", "1a", 0.1793, 0.3435, 0.9696], ["O", "1a", 0.2487, 0.8561, 0.0325], ["O", "1a", 0.2622, 0.4074, 0.6114], ["O", "1a", 0.2977, 0.1001, 0.4561], ["O", "1a", 0.3417, 0.7454, 0.5358], ["O", "1a", 0.369, 0.9575, 0.1836], ["O", "1a", 0.4148, 0.602, 0.2646], ["O", "1a", 0.4502, 0.2931, 0.1111], ["O", "1a", 0.4629, 0.8442, 0.6868], ["O", "1a", 0.5276, 0.3591, 0.7544], ["O", "1a", 0.6041, 0.2584, 0.4229], ["O", "1a", 0.6088, 0.788, 0.9562], ["O", "1a", 0.689, 0.4531, 0.8702], ["O", "1a", 0.7485, 0.5305, 0.3563], ["O", "1a", 0.7558, 0.1009, 0.9226], ["O", "1a", 0.792, 0.9474, 0.6108], ["O", "1a", 0.8486, 0.0336, 0.2495], ["O", "1a", 0.8643, 0.6766, 0.4667], ["O", "1a", 0.9204, 0.7574, 0.109], ["O", "1a", 0.9545, 0.602, 0.7978], ["O", "1a", 0.9623, 0.1756, 0.3678]], "relaxed_in": "r²SCAN+U (U = 2.4 eV on Ni and 2.5 eV on Fe)", "starting_structure": "a calculated one from the Materials Project"}, "values": {"gap_slope_with_pressure_meV_per_GPa": null, "gap_slope_with_log_volume_eV": null, "least_direct_gap_slope_with_log_volume_eV": null, "log_moment_slope_with_log_volume": null, "hydrostatic_bulk_modulus_GPa": null}, "ground_state": {"method": "r²SCAN+U", "program": "dft", "energy_above_hull_meV_per_atom": 71, "band_gap_eV": 0.28, "magnetic_order": "antiferromagnetic", "kind_of_order_is_decided_in_this_method": false}, "notes_on_the_results": {"notes": ["Under pressure the cell's shape doesn't follow smoothly, so the numbers that follow may be far off, and don't count as results. With 1% less and more volume (steps of 0.01 in ln V), and the shape and atoms relaxed, in the same magnetic order, the pressure changes by +1.50 and −1.44 GPa, which is a bulk modulus of 147 GPa. Each 1% of volume changes a by 0.34%, b by 0.42% and c by 0.39%, and the angles too. The r²SCAN+U gap changes by +23 meV when squeezed and by −23 meV when stretched, so dE/d ln V is −2.32 eV and dE/dP is 15.8 meV per GPa. The least direct gap changes by +23 meV when squeezed and by −23 meV when stretched, so its dE/d ln V is −2.29 eV and its dE/dP is 15.6 meV per GPa. The integral of the spin density's size, which is 0.76 μB per atom, changes by +0.01% when squeezed and by −0.02% when stretched, so d ln m/d ln V is −0.02.", "Its elastic constants didn't settle whether the structure is mechanically stable, and these results are for it with its symmetry kept.", "The remaining notes are on the crystal's structure and ground state.", "The crystal's relaxation began in space group R3 with 36 atoms in the primitive cell, and didn't keep that symmetry.", "The magnetic order is undecided, since the runs disagree on how the lowest states rank.", "Against the structure on which the magnetic orders were first compared, the lowest one's relaxation shifts atoms by up to 0.13 Å."]}, "run_times": {"this_property": ["r²SCAN+U relaxation in a fixed cell, 11 runs (72 atoms, 60 k-points, spin-polarised): from 6.6 min (19 steps) to 17 min (9 steps) on 16 vCPUs, summing to 2.3 h.", "r²SCAN+U single point with band energies, 3 runs (72 atoms, 60 k-points, spin-polarised): from 10 min (bands at 114 k-points) to 11 min (bands at 125 k-points) on 16 vCPUs (Intel Xeon), summing to 31 min.", "Together these used 46 vCPU-hours."]}}